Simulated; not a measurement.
{"formula": "YFe4B4", "space_group": "P4_2/n", "property": "plasma frequency and Fermi velocity", "method": {"name": "r²SCAN", "program": "The DFT code and BoltzTraP2 26.3.1", "known_error": "In our tests on 28 metals, its plasma frequencies missed the measured ones by 13% in the median and were mostly too high, most of all in the magnets Fe and FeSn, at 1.7 and 2.6 times the measured."}, "notes": ["BoltzTraP2 interpolated the bands from 1566 irreducible k-points. The sums over the Fermi surface are at 300 K, without spin–orbit coupling. The plasma frequency is Drude's, unscreened. All electrons are taken to have one mean free path λ, which isn't calculated. Correlations that make electrons heavier are left out.", "These are the figures of the magnetic order that is given, and can change much with that order.", "The remaining notes are on the crystal's structure and ground state.", "r²SCAN puts the magnetic metals Cr, Fe and Co too low in energy beside many of their compounds, so one that has been made can seem unstable, most of all where that element is among its competing phases.", "r²SCAN can give a metal moments that are too large, or that the real one lacks, and can choose the wrong order."], "caution": "The crystal's structure or ground state is in some doubt; see the notes after the results.", "structure": {"origin_choice": 2, "cell": {"a": 6.989, "c": 3.872}, "sites": [["Y", "2a", 0.25, 0.25, 0.25], ["Fe", "8g", 0.1154, 0.6309, 0.1331], ["B", "8g", 0.0536, 0.9187, 0.138]], "relaxed_in": "r²SCAN", "starting_structure": "a calculated one from the Alexandria database"}, "values": {"plasma_frequency_eV": 1.18, "rms_fermi_velocity_1e5_m_per_s": 1.24, "resistivity_times_mean_free_path_1e-16_ohm_m2": 46.9, "lowest_plasma_frequency_eV": 1.12, "highest_plasma_frequency_eV": 1.31, "resistivity_times_mean_free_path_along_best_axis_1e-16_ohm_m2": 42.2, "resistivity_times_mean_free_path_along_worst_axis_1e-16_ohm_m2": 49.7}, "ground_state": {"method": "r²SCAN", "program": "dft", "energy_above_hull_meV_per_atom": 40, "magnetic_order": "antiferromagnetic"}, "notes_on_the_results": {"notes": ["The plasma frequency is 1.12 eV in the ab plane and 1.31 along c, with a root mean square of 1.18. On their own k-mesh, these sums have 0.37 states per eV and atom at the Fermi level.", "The resistivity times λ is 49.7 × 10⁻¹⁶ Ω m² in the ab plane and 42.2 along c, with a harmonic mean of 46.9.", "The remaining notes are on the crystal's structure and ground state.", "Learned potentials relaxed some other structures of this formula and put them higher, and DFT didn't calculate them, so one may still be lower."]}, "run_times": {"this_property": ["r²SCAN single point with band energies, 20 runs (36 atoms, 256 k-points, spin-polarised): from 79 s (bands at 32 k-points) to 4.3 min (bands at 160 k-points) on 16 vCPUs (Intel Xeon), summing to 55 min.", "BoltzTraP2, band interpolation and Boltzmann transport, 5 runs (36 atoms, 22 bands): from 4 s (32 irreducible k-points) to 17 s (1,566 irreducible k-points) on 4 vCPUs (Intel Xeon), summing to 38 s.", "Together these used 15 vCPU-hours."]}}